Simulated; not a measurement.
{"formula": "RbHTe", "space_group": "Amm2", "property": "band gap", "method": {"name": "HSE06, without phonons or spin–orbit coupling, but for the values that name the coupling", "program": "dft", "known_error": "In our tests on 150 semiconductors to which it gave 1 to 4 eV, HSE06 missed the measured gap by 0.3 eV on average, and was up to about 1 eV too narrow in ionic ones."}, "notes": ["HSE06's band edges were sought on its k-mesh, at points where the ground state's bands lie at or near their edges, and where its own levels pointed to a narrower gap. So a place that symmetry doesn't fix is usually taken from those bands, and is only rough.", "The change that spin–orbit coupling makes to the gap is from HSE06 made self-consistent with it.", "In our tests on 16 gaps under 4 eV, HSE06 with the coupling was 0.2 eV narrower than measured on average, and it can be 1 eV narrower in an ionic crystal.", "Coordinates of k are in the reciprocal axes of the conventional cell."], "caution": "The crystal's structure or ground state is in some doubt; see the notes after the results.", "structure": {"cell": {"a": 6.424, "b": 5.845, "c": 10.003}, "sites": [["Rb", "2a", 0, 0, 0], ["Rb", "2b", 0.5, 0, 0.3294], ["H", "4d", 0, 0.0644, 0.3034], ["Te", "4c", 0.2807, 0, 0.6645]], "relaxed_in": "r²SCAN+rVV10", "starting_structure": "a calculated one from the Alexandria database"}, "values": {"band_gap_eV": 1.14, "gap_type": "indirect", "valence_top_at": "Γ", "conduction_bottom_at": "near k = (0.5, 0.39, 0)", "least_direct_gap_eV": 1.66, "least_direct_gap_at": "near k = (0.5, 0.62, 0)", "band_gap_with_spin_orbit_eV": 0.92, "least_direct_gap_with_spin_orbit_eV": 1.45}, "ground_state": {"method": "r²SCAN+rVV10", "program": "dft", "energy_above_hull_meV_per_atom": 10, "band_gap_eV": 0.66, "band_gap_with_spin_orbit_eV": 0.46, "magnetic_order": "none"}, "notes_on_the_results": {"notes": ["The remaining notes are on the crystal's structure and ground state.", "Learned potentials relaxed some other structures of this formula and put them higher, and DFT didn't calculate them, so one may still be lower."]}, "run_times": {"this_property": ["HSE06 single point with band energies, 2 runs (6 atoms): 8 s (3×3×3 k-mesh, bands at 2 k-points) and 17 s (90 k-points, bands at 6 k-points) on 16 vCPUs (Intel Xeon).", "HSE06+SOC single point with band energies (6 atoms, 3×3×3 k-mesh, bands at 2 k-points): 67 s on 16 vCPUs (Intel Xeon).", "Together these used 25 vCPU-minutes."]}}